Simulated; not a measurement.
{"formula": "CdCrO4", "space_group": "Cmcm", "property": "shifts of the vibrations at Γ with pressure", "method": {"name": "harmonic modes at Γ, from force constants by perturbation theory in r²SCAN, in cells with 2% less and more volume, with the shape and atoms relaxed", "program": "The DFT code, with our own scripts for the modes and their slopes", "known_error": "In our tests on 14 insulators without moments, half of 62 measured slopes, all under 10 cm⁻¹ per GPa, were met within 0.4, and nine in ten within 1.1."}, "notes": ["A Grüneisen parameter is −d ln ν/d ln V, and a slope is that times the frequency over the bulk modulus, both at zero pressure and 0 K.", "In our tests, two codes' Grüneisen parameters differed by up to 0.15 for lines above 170 cm⁻¹, and mostly by up to 0.4 for those from 90 to 150, and none under 90 was compared. For a line near 90 cm⁻¹ that pressure softens fast, they were −5.9 and −4.4.", "Polar modes are taken at their transverse frequencies.", "The remaining notes are on the crystal's structure and ground state.", "The gap in r²SCAN is typically 20 to 30% too narrow, by our tests."], "structure": {"cell": {"a": 5.678, "b": 8.697, "c": 6.963}, "sites": [["Cd", "4a", 0, 0, 0], ["Cr", "4c", 0, 0.361, 0.25], ["O", "8f", 0, 0.2555, 0.0596], ["O", "8g", 0.2424, 0.4709, 0.25]], "relaxed_in": "r²SCAN", "starting_structure": "a calculated one from the Materials Project"}, "values": {"highest_mode_slope_cm-1_per_GPa": 2.8, "highest_mode_gruneisen_parameter": 0.15, "least_gruneisen_parameter_of_modes_from_50_cm-1": -2.2, "modes": [{"frequency_cm-1": 77, "symmetry": "B1u", "allowed_in": "infrared", "gruneisen_parameter": -0.1, "slope_cm-1_per_GPa": -0.1, "kinetic_energy_and_motion": "Cd 66%, O 31%"}, {"frequency_cm-1": 80, "symmetry": "Au", "allowed_in": "neither Raman nor infrared", "gruneisen_parameter": -0.5, "slope_cm-1_per_GPa": -0.8, "kinetic_energy_and_motion": "Cd 89%"}, {"frequency_cm-1": 98, "symmetry": "B3u", "allowed_in": "infrared", "gruneisen_parameter": -2.2, "slope_cm-1_per_GPa": -4.1, "kinetic_energy_and_motion": "O 79%, Cd 15%; turns CrO₄ groups"}, {"frequency_cm-1": 101, "symmetry": "B3g", "allowed_in": "Raman", "gruneisen_parameter": 1.4, "slope_cm-1_per_GPa": 2.7, "kinetic_energy_and_motion": "O 63%, Cr 37%; shifts CrO₄ groups"}, {"frequency_cm-1": 126, "symmetry": "B1g", "allowed_in": "Raman", "gruneisen_parameter": -1.2, "slope_cm-1_per_GPa": -2.8, "kinetic_energy_and_motion": "O 91%; turns CrO₄ groups"}, {"frequency_cm-1": 134, "symmetry": "B1u", "allowed_in": "infrared", "gruneisen_parameter": 0.9, "slope_cm-1_per_GPa": 2.3, "kinetic_energy_and_motion": "Cd 63%, O 19%, Cr 18%"}, {"frequency_cm-1": 138, "symmetry": "Ag", "allowed_in": "Raman", "gruneisen_parameter": 1.0, "slope_cm-1_per_GPa": 2.7, "kinetic_energy_and_motion": "O 53%, Cr 47%; shifts CrO₄ groups"}, {"frequency_cm-1": 144, "symmetry": "B1g", "allowed_in": "Raman", "gruneisen_parameter": 2.4, "slope_cm-1_per_GPa": 6.7, "kinetic_energy_and_motion": "O 65%, Cr 35%; shifts CrO₄ groups"}, {"frequency_cm-1": 169, "symmetry": "B2u", "allowed_in": "infrared", "gruneisen_parameter": 0.6, "slope_cm-1_per_GPa": 1.9, "kinetic_energy_and_motion": "Cd 76%, O 16%"}, {"frequency_cm-1": 188, "symmetry": "B3u", "allowed_in": "infrared", "gruneisen_parameter": 2.6, "slope_cm-1_per_GPa": 9.3, "kinetic_energy_and_motion": "O 54%, Cd 35%; stretches Cd–O"}, {"frequency_cm-1": 194, "symmetry": "B2u", "allowed_in": "infrared", "gruneisen_parameter": 0.84, "slope_cm-1_per_GPa": 3.1, "kinetic_energy_and_motion": "Cd 72%"}, {"frequency_cm-1": 197, "symmetry": "B2g", "allowed_in": "Raman", "gruneisen_parameter": 1.69, "slope_cm-1_per_GPa": 6.3, "kinetic_energy_and_motion": "O 100%; turns CrO₄ groups"}, {"frequency_cm-1": 201, "symmetry": "Au", "allowed_in": "neither Raman nor infrared", "gruneisen_parameter": 1.05, "slope_cm-1_per_GPa": 4.0, "kinetic_energy_and_motion": "O 91%; turns CrO₄ groups"}, {"frequency_cm-1": 274, "symmetry": "B1u", "allowed_in": "infrared", "gruneisen_parameter": 1.93, "slope_cm-1_per_GPa": 10.1, "kinetic_energy_and_motion": "O 72%, Cd 20%; turns CrO₄ groups"}, {"frequency_cm-1": 295, "symmetry": "B3g", "allowed_in": "Raman", "gruneisen_parameter": 1.16, "slope_cm-1_per_GPa": 6.5, "kinetic_energy_and_motion": "O 80%, Cr 20%; turns CrO₄ groups"}, {"frequency_cm-1": 350, "symmetry": "Ag", "allowed_in": "Raman", "gruneisen_parameter": 0.15, "slope_cm-1_per_GPa": 1.0, "kinetic_energy_and_motion": "O 96%; bends CrO₄ groups"}, {"frequency_cm-1": 372, "symmetry": "B2u", "allowed_in": "infrared", "gruneisen_parameter": 0.42, "slope_cm-1_per_GPa": 3.0, "kinetic_energy_and_motion": "O 89%; bends CrO₄ groups"}, {"frequency_cm-1": 377, "symmetry": "B2g", "allowed_in": "Raman", "gruneisen_parameter": 0.53, "slope_cm-1_per_GPa": 3.8, "kinetic_energy_and_motion": "O 100%; bends CrO₄ groups"}, {"frequency_cm-1": 378, "symmetry": "B3u", "allowed_in": "infrared", "gruneisen_parameter": 0.14, "slope_cm-1_per_GPa": 1.0, "kinetic_energy_and_motion": "O 75%, Cr 25%; bends CrO₄ groups"}, {"frequency_cm-1": 391, "symmetry": "B1g", "allowed_in": "Raman", "gruneisen_parameter": 0.18, "slope_cm-1_per_GPa": 1.3, "kinetic_energy_and_motion": "O 81%, Cr 19%; bends CrO₄ groups"}, {"frequency_cm-1": 398, "symmetry": "Au", "allowed_in": "neither Raman nor infrared", "gruneisen_parameter": 1.01, "slope_cm-1_per_GPa": 7.6, "kinetic_energy_and_motion": "O 98%; bends CrO₄ groups"}, {"frequency_cm-1": 400, "symmetry": "B2u", "allowed_in": "infrared", "gruneisen_parameter": -0.03, "slope_cm-1_per_GPa": -0.2, "kinetic_energy_and_motion": "O 85%; bends CrO₄ groups"}, {"frequency_cm-1": 401, "symmetry": "Ag", "allowed_in": "Raman", "gruneisen_parameter": 0.03, "slope_cm-1_per_GPa": 0.2, "kinetic_energy_and_motion": "O 85%, Cr 15%; bends CrO₄ groups"}, {"frequency_cm-1": 422, "symmetry": "B3g", "allowed_in": "Raman", "gruneisen_parameter": 0.63, "slope_cm-1_per_GPa": 5.0, "kinetic_energy_and_motion": "O 89%; bends CrO₄ groups"}, {"frequency_cm-1": 428, "symmetry": "B1u", "allowed_in": "infrared", "gruneisen_parameter": 0.51, "slope_cm-1_per_GPa": 4.2, "kinetic_energy_and_motion": "O 83%; bends CrO₄ groups"}, {"frequency_cm-1": 796, "symmetry": "B1g", "allowed_in": "Raman", "gruneisen_parameter": 0.44, "slope_cm-1_per_GPa": 6.7, "kinetic_energy_and_motion": "O 62%, Cr 38%; stretches Cr–O antisymmetrically"}, {"frequency_cm-1": 822, "symmetry": "B3u", "allowed_in": "infrared", "gruneisen_parameter": 0.43, "slope_cm-1_per_GPa": 6.7, "kinetic_energy_and_motion": "O 64%, Cr 36%; stretches Cr–O antisymmetrically"}, {"frequency_cm-1": 858, "symmetry": "B2u", "allowed_in": "infrared", "gruneisen_parameter": 0.39, "slope_cm-1_per_GPa": 6.4, "kinetic_energy_and_motion": "O 83%, Cr 17%; stretches Cr–O"}, {"frequency_cm-1": 859, "symmetry": "Ag", "allowed_in": "Raman", "gruneisen_parameter": 0.38, "slope_cm-1_per_GPa": 6.1, "kinetic_energy_and_motion": "O 78%, Cr 22%; stretches Cr–O"}, {"frequency_cm-1": 949, "symmetry": "B1u", "allowed_in": "infrared", "gruneisen_parameter": 0.14, "slope_cm-1_per_GPa": 2.6, "kinetic_energy_and_motion": "O 67%, Cr 33%; stretches Cr–O antisymmetrically"}, {"frequency_cm-1": 951, "symmetry": "Ag", "allowed_in": "Raman", "gruneisen_parameter": 0.09, "slope_cm-1_per_GPa": 1.6, "kinetic_energy_and_motion": "O 87%; stretches Cr–O"}, {"frequency_cm-1": 961, "symmetry": "B2u", "allowed_in": "infrared", "gruneisen_parameter": 0.08, "slope_cm-1_per_GPa": 1.4, "kinetic_energy_and_motion": "O 85%; stretches Cr–O"}, {"frequency_cm-1": 983, "symmetry": "B3g", "allowed_in": "Raman", "gruneisen_parameter": 0.15, "slope_cm-1_per_GPa": 2.8, "kinetic_energy_and_motion": "O 67%, Cr 33%; stretches Cr–O antisymmetrically"}], "bulk_modulus_GPa": 53, "percent_change_of_axes_for_1_percent_of_volume": {"a": 0.01, "b": 0.59, "c": 0.4}}, "ground_state": {"method": "r²SCAN", "program": "dft", "energy_above_hull_meV_per_atom": 0, "magnetic_order": "none"}, "notes_on_the_results": {"notes": ["A separate calculation of its harmonic spectrum, by frozen waves, found no imaginary mode at its own wavevectors."]}, "run_times": {"this_property": ["r²SCAN relaxation in a fixed cell, 6 runs (12 atoms, 240 k-points): from 10 s (2 steps) to 16 s (6 steps) on 16 vCPUs (AMD EPYC), summing to 76 s.", "r²SCAN DFPT Γ-point phonons with their ground state, 3 runs (12 atoms, 96 k-points): 39 to 57 s each on 16 vCPUs (Intel Xeon), summing to 2.3 min.", "Together these used 57 vCPU-minutes."]}}